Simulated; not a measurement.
{"title": "The resistivity that dilute H adds to RhAl", "method": "Plane-wave PAW DFT in our DFT code, at 570 eV with a Fermi–Dirac smearing of 0.1 eV. In a small cell of 64 sites, r²SCAN relaxed each defect from one or more shaken starts with no symmetry, and the lowest end was searched for lower electronic and magnetic states in each functional but LAK, which is run without spin, and only where r²SCAN finds no moment. A moment that gains under 0.01 eV is dropped. That form, and up to two within 0.2 eV of it, were then relaxed with their symmetry held in a large cell of 216 sites at the crystal's own lattice, which chose between them. The resistivity is that of a lone defect in the infinite metal, to all orders in the large cell's self-consistent potential (on 3×3×3 k-points), and is averaged over its equivalent sites and orientations. One at.% is one defect for each 100 of the crystal's atoms. PBEsol, RPBE and LAK take the same structure, scaled to their own volume of the crystal. It's the cold, dilute limit, with no phonons, clusters or Kondo effect, and with no spin–orbit coupling unless that is named.", "our tests": "In our r²SCAN tests on about ten symmetric defects in six good metals, a denser mesh or a smearing of 0.04 eV changed the resistivity by at most 2%, and a cell of half the size by at most 4% (or 5% for one very weak scatterer). On 28 impurities' places, about twice as many fresh starts of the same kinds found nothing lower by more than about 0.01 eV, but other kinds of start often did. The functionals' spread is no bound on the error. Every guest between the sites also had a separate search, which began with it in a host atom's place. That found a lower form for about one in twelve, all in compounds, and their records give that form or tell of it. About half of all the guests between the sites also had a wider search in VASP, which led to a form lower than ours for about 4% of them, so some of the rest probably have one too. Where H, B, C, N, O, F, P, S, Cl or Ar stands for a host atom, it was also searched from farther off that site. That found a lower form or pair at about one site in five, as their records say. Other guests had that search only in a few roomy hosts. About 600 of the searched sites also had a wider search in VASP, which led to a still lower form or pair at about 4% of them, so some of the rest probably have one too.", "lab check": "This method passed its lab check on elemental metals. The main method differed from the measured residual resistivities of 67 solutes and vacancies, in 12 elemental metals, by 30% on average, where our limit for passing is 35%. The 6 vacancies were off by a factor of 1.6 on average (5 too high), and the 12 solutes in cobalt by a factor of 1.6 on average (11 too low). The worst was a magnetic solute, too low by a factor of 4.9 in r²SCAN, but within a quarter in three other functionals. The main method differed from 6 less certain values, among them Ru's only two, by a factor of 2.3 on average. We found no measurement for Rh, Ir or a compound.", "host": {"formula": "RhAl", "structure": "CsCl type", "space group": "Pm-3m (221)", "a, b and c in r²SCAN, Å": [2.979, 2.979, 2.979]}, "defects": [{"defect": "H between the sites", "the added resistivity in the dilute limit, in µΩ·cm per at.%, as a mean over directions": {"r²SCAN": 6.1, "PBEsol": 6.16, "RPBE": 6.34, "LAK": 5.99}, "the methods' range, as % of their mean": 6, "that resistivity from the small cell, in r²SCAN": {"relaxed": 5.89}, "the relaxed defect, in r²SCAN": {"nearest atoms' distances from it, Å (and those of their sites in the perfect crystal)": ["2 Rh at 1.63 (1.49)"], "largest move of a host atom, Å": 0.14, "swelling of the crystal at a fixed number of sites, Å³, from the stress": 4.8, "Bader charge, e": -0.4, "host atoms' median Bader charges, e": {"Rh": -2.15, "Al": 2.15}}, "search": {"starts": 5, "of which ended in this form": 5}}, {"defect": "H bound to a vacancy on the Rh site", "the added resistivity in the dilute limit, in µΩ·cm per at.%, as a mean over directions": {"r²SCAN": 9.85, "PBEsol": 9.73, "RPBE": 9.68, "LAK": 10.1}, "the methods' range, as % of their mean": 4, "that resistivity from the small cell, in r²SCAN": {"relaxed": 10.1, "with the host's atoms left on their sites": 14.8}, "the relaxed defect, in r²SCAN": {"nearest atoms' distances from it, Å (and those of their sites in the perfect crystal)": ["1 Rh at 1.63 (1.63)"], "largest move of a host atom, Å": 0.11, "distance from the site's middle, Å": 1.35, "swelling of the crystal at a fixed number of sites, Å³, from the stress": -2.0, "Bader charge, e": -0.52, "host atoms' median Bader charges, e": {"Rh": -2.14, "Al": 2.14}}, "search": {"starts": 6, "of which ended in this form": 6}}, {"defect": "H bound to a vacancy on the Al site", "the added resistivity in the dilute limit, in µΩ·cm per at.%, as a mean over directions": {"r²SCAN": 3.78, "PBEsol": 3.57, "RPBE": 3.66, "LAK": 4.05}, "the methods' range, as % of their mean": 13, "that resistivity from the small cell, in r²SCAN": {"relaxed": 4.45, "with the host's atoms left on their sites": 5.63}, "the relaxed defect, in r²SCAN": {"nearest atoms' distances from it, Å (and those of their sites in the perfect crystal)": ["2 Rh at 1.74 (1.76)", "1 Al at 2.13 (2.12)"], "largest move of a host atom, Å": 0.06, "distance from the site's middle, Å": 1.2, "swelling of the crystal at a fixed number of sites, Å³, from the stress": -4.5, "Bader charge, e": -0.16, "host atoms' median Bader charges, e": {"Rh": -2.14, "Al": 2.14}}, "search": {"starts": 6, "of which ended in this form": 4, "next lowest ends, in r²SCAN": [{"eV higher, in the small cell": 2.23, "nearest atoms": {"Rh": 3}, "shortest distance, Å": 1.67}]}, "doubts": ["Some of these results are doubtful; see the notes after them."], "notes_on_the_results": {"doubts": ["The small cell's value is 18% higher, so the large one's may not have converged."]}}], "where it sits": {"about": "Each place's energy over the lowest one's, in eV, with any host atom that it replaces returned to the crystal. Vibrations are left out, and this doesn't say how much dissolves. The energies depend on the host's chemical potentials, and are given at the two outer bounds, where one of its own point defects costs nothing. A compound that forms a second phase first can stop an eV or more short of either. A functional is left out if those defects lack it, or if in it they would form by themselves. A place that is lowest at both bounds is lowest at any composition, and otherwise these don't settle it. From the small cell to the large one, the difference between the host's two chemical potentials moves in r²SCAN by about 0.4 eV at the bound that is rich in Rh and 0.4 eV at the bound that is rich in Al, so these energies may not have converged.", "at the bound that is rich in Rh": {"bound to a vacancy on the Al site": {"r²SCAN": 0.0, "PBEsol": 0.0, "RPBE": 0.0}}, "at the bound that is rich in Al": {"bound to a vacancy on the Rh site": {"r²SCAN": 0.0, "PBEsol": 0.0, "RPBE": 0.0}}, "halfway between those": {"between the sites": {"r²SCAN": 0.03, "PBEsol": 0.0, "RPBE": 0.0}, "bound to a vacancy on the Rh site": {"r²SCAN": 0.09, "PBEsol": 0.2, "RPBE": 0.08}, "bound to a vacancy on the Al site": {"r²SCAN": 0.0, "PBEsol": 0.06, "RPBE": 0.02}}}, "series": ["The resistivity of H between the sites in conductors for wiring", "The resistivity of foreign atoms between the sites of RhAl", "The resistivity of H in place of an atom in conductors for wiring", "The resistivity of foreign atoms on the Rh site of RhAl", "The resistivity of foreign atoms on the Al site of RhAl"], "structures, in r²SCAN": {"crystal": {"primitive vectors, Å": [[2.979, 0.0, 0.0], [0.0, 2.979, 0.0], [0.0, 0.0, 2.979]], "atoms, Å": ["Rh 0 0 0", "Al 1.4895 1.4895 1.4895"], "supercell, in primitive vectors": [[3, 3, 3], [-3, 3, -3], [-3, 3, 3]]}, "H between the sites": {"place in the crystal, Å": [0.0, 0.0, 1.489], "nearest atoms, from there": ["H 0 0 0", "Rh 0 0 1.632", "Rh 0 0 -1.632", "Al -1.518 -1.518 0", "Al 1.518 1.518 0", "Al 1.518 -1.518 0", "Al -1.518 1.518 0", "Rh 2.967 0 1.491", "Rh 2.967 0 -1.491", "Rh -2.967 0 1.491", "Rh 0 2.967 -1.491", "Rh 0 2.967 1.491", "Rh 0 -2.967 -1.491", "Rh 0 -2.967 1.491", "Rh -2.967 0 -1.491", "Al 1.503 1.503 3.008", "Al 1.503 1.503 -3.008", "Al -1.503 -1.503 3.008", "Al -1.503 1.503 3.008", "Al 1.503 -1.503 3.008", "Al 1.503 -1.503 -3.008", "Al -1.503 -1.503 -3.008", "Al -1.503 1.503 -3.008"]}, "H bound to a vacancy on the Rh site": {"place in the crystal, Å": [0.0, 0.0, 0.0], "nearest atoms, from there": ["H 0 1.348 0", "Al -1.429 -1.421 1.429", "Al 1.429 -1.421 1.429", "Al 1.429 -1.421 -1.429", "Al -1.429 -1.421 -1.429", "Al 1.487 1.438 -1.487", "Al 1.487 1.438 1.487", "Al -1.487 1.438 -1.487", "Al -1.487 1.438 1.487", "Rh 0 2.98 0", "Rh 0 -3.009 0", "Rh 0 0.007 3.017", "Rh 0 0.007 -3.017", "Rh 3.017 0.007 0", "Rh -3.017 0.007 0", "Rh 2.969 -2.965 0", "Rh -2.969 -2.965 0", "Rh 0 -2.965 2.969", "Rh 0 -2.965 -2.969", "Rh 0 2.973 -2.972", "Rh 2.972 2.973 0", "Rh -2.972 2.973 0", "Rh 0 2.973 2.972", "Rh 2.98 -0.004 2.98", "Rh 2.98 -0.004 -2.98", "Rh -2.98 -0.004 2.98", "Rh -2.98 -0.004 -2.98"]}, "H bound to a vacancy on the Al site": {"place in the crystal, Å": [1.489, 1.489, 1.489], "nearest atoms, from there": ["H 0.695 0.975 0", "Rh 1.464 1.464 -1.483", "Rh 1.464 1.464 1.483", "Rh -1.497 -1.496 1.498", "Rh -1.497 -1.496 -1.498", "Rh -1.498 1.498 -1.502", "Rh -1.498 1.498 1.502", "Rh 1.5 -1.5 1.503", "Rh 1.5 -1.5 -1.503", "Al -0.001 -2.918 0", "Al -2.921 -0.003 0", "Al -0.013 -0.016 2.939", "Al -0.013 -0.016 -2.939", "Al 2.959 -0.027 0", "Al -0.028 2.979 0", "Al -2.966 -2.966 0", "Al 2.967 -2.969 0", "Al -2.969 2.967 0", "Al -2.969 -0.002 2.968", "Al -0.002 -2.969 2.968", "Al -0.002 -2.969 -2.968", "Al -2.969 -0.002 -2.968", "Al 2.971 -0.008 2.97", "Al 2.971 -0.008 -2.97", "Al -0.006 2.972 -2.972", "Al -0.006 2.972 2.972", "Al 2.974 2.973 0"]}}, "run_times": ["r²SCAN relaxation of the perfect crystal in our DFT code (2 atoms): 7 s on 8 vCPUs (AMD EPYC).", "r²SCAN relaxations from several starts, without symmetry, in our DFT code, 3 runs (64 to 65 atoms): 1,011 to 1,554 s each on 16 vCPUs (Intel Xeon, Intel Xeon 6975P-C).", "r²SCAN search for lower electronic states in our DFT code, 3 runs (64 to 65 atoms): 297 to 945 s each on 16 vCPUs (AMD EPYC, AMD EPYC 9755, Intel Xeon).", "PBEsol stresses of the perfect crystal, for its volume, in our DFT code (2 atoms): 11 s on 8 vCPUs (AMD EPYC).", "PBEsol search for lower electronic states in our DFT code, 3 runs (64 to 65 atoms): 246 to 320 s each on 16 vCPUs (AMD EPYC, Intel Xeon, Intel Xeon 6975P-C).", "RPBE stresses of the perfect crystal, for its volume, in our DFT code (2 atoms): 11 s on 8 vCPUs (AMD EPYC).", "RPBE search for lower electronic states in our DFT code, 3 runs (64 to 65 atoms): 171 to 297 s each on 16 vCPUs (Intel Xeon, Intel Xeon 6975P-C).", "r²SCAN relaxation in our DFT code, 3 runs (216 to 217 atoms): 147 to 1,434 s each on 16 vCPUs (AMD EPYC, Intel Xeon, Intel Xeon Platinum 8488C).", "r²SCAN residual resistivity in our DFT code, 8 runs (64 to 217 atoms): 35 to 788 s each on 16 vCPUs (AMD EPYC, Intel Xeon 6975P-C).", "PBEsol residual resistivity in our DFT code, 3 runs (216 to 217 atoms): 219 to 472 s each on 16 vCPUs (AMD EPYC, AMD EPYC 9755).", "RPBE residual resistivity in our DFT code, 3 runs (216 to 217 atoms): 208 to 373 s each on 16 vCPUs (AMD EPYC, Intel Xeon 6975P-C).", "LAK stresses of the perfect crystal, for its volume, in our DFT code (2 atoms): 11 s on 8 vCPUs (AMD EPYC).", "LAK residual resistivity in our DFT code, 3 runs (216 to 217 atoms): 199 to 984 s each on 16 vCPUs (AMD EPYC, Intel Xeon, Intel Xeon 6975P-C).", "r²SCAN single point on the perfect supercell in our DFT code, 2 runs (64 to 216 atoms): 6 to 36 s each on 16 vCPUs (AMD EPYC).", "PBEsol single point on the perfect supercell in our DFT code (216 atoms): 30 s on 16 vCPUs (AMD EPYC).", "RPBE single point on the perfect supercell in our DFT code (216 atoms): 38 s on 16 vCPUs (AMD EPYC).", "r²SCAN stresses of the perfect crystal, for its volume, in our DFT code (2 atoms): 8 s on 8 vCPUs (AMD EPYC)."]}